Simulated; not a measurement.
{"formula": "Ti4Mn3Ru", "space_group": "P4/mmm", "property": "Mössbauer parameters", "of": {"nucleus": "99Ru"}, "method": {"name": "r²SCAN", "program": "dft", "known_error": "In our tests its isomer shifts missed 11 measured ones by 0.06 mm/s on average, of a range of 1.9."}, "notes": ["The parameters are for atoms at rest. Velocities are for the γ ray of 89.4 keV. The coupling is eQVzz, for the excited level's tabulated quadrupole moment Q of +231 mb (Stone, IAEA, INDC(NDS)-0833, 2021).", "The hyperfine field rests on the calculated magnetic order, leaves out its orbital and dipolar parts, which can be as large, and isn't given as a value. In our tests on two oxides, with parallel spins, it was 0.9 and 2.9 times the measured one.", "The isomer shift is against Ru metal, from the density at the nucleus by a straight line that is fitted to the measured shifts of 11 sites. Four of those are complex ions, which we calculated in salts of our own choice. We haven't compared this nucleus's calculated couplings with measured ones.", "The gradients are those of the magnetic state, whose order, uneven filling of the orbitals or slight distortion can give a site a gradient or an asymmetry that the structure's symmetry forbids.", "The remaining notes are on the crystal's structure and ground state.", "r²SCAN can give a metal moments that are too large, or that the real one lacks, and can choose the wrong order."], "caution": "Some of these results are doubtful; see the notes after them.", "values": {"sites": {"Ru": {"isomer_shift_mm_per_s": 0.07, "quadrupole_coupling_mm_per_s": 0.01, "contact_hyperfine_field_T": null}}}, "structure": {"cell": {"a": 3.038, "c": 12.112}, "sites": [["Ti", "2g", 0, 0, 0.1303], ["Ti", "2g", 0, 0, 0.3731], ["Mn", "1c", 0.5, 0.5, 0], ["Mn", "2h", 0.5, 0.5, 0.248], ["Ru", "1d", 0.5, 0.5, 0.5]], "relaxed_in": "r²SCAN", "starting_structure": "a guess, made by putting other elements into another crystal's structure, and relaxing or resizing it with learned potentials"}, "ground_state": {"method": "r²SCAN", "program": "dft", "energy_above_hull_meV_per_atom": 0, "magnetic_order": "ferrimagnetic"}, "notes_on_the_results": {"notes": ["At Ru, a coarser mesh of k-points changes the quadrupole coupling by 0.01 mm/s.", "So its gradient, in 10²¹ V/m², isn't given as a value: Vzz = +0.121 along c and η = 0.", "At Ru the calculation gives a contact hyperfine field of −3.2 T, counted as positive along the crystal's net spin moment.", "By Löwdin's projections, Ru's d orbitals hold 7.47 electrons, and dxy + dx²−y² − (dxz + dyz)/2 − dz² is +0.01, with z along the axis of Vzz. These counts move charge from anions to cations, so they compare only between sites with like neighbours, and to about 0.03 electron. A positive imbalance makes Vzz more positive, but uneven p orbitals, which aren't counted, often outweigh it."]}, "run_times": {"this_property": ["r²SCAN single point with electric field gradients, 2 runs (8 atoms, spin-polarised): 51 s (1,734 k-points) and 89 s (3,528 k-points) on 16 vCPUs (AMD EPYC).", "r²SCAN single point (8 atoms, 768 k-points, spin-polarised): 1.7 min on 4 vCPUs (AMD EPYC).", "Together these used 44 vCPU-minutes."]}}